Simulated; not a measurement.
{"formula": "Y2ThSi4", "space_group": "Immm", "property": "relaxed structure and formation energy", "method": {"name": "r²SCAN", "program": "our DFT code", "known_error": "On alloys and other crystals with few anions or none in our tests, it missed measured formation enthalpies by 0.05 eV per atom and volumes by 1.5% on average. Its competing phases and elements may have used any of our builds. Put on one zero, their energies agreed within 0.13 meV per atom in nine of ten, but about one magnetic run in fifty ended in another state."}, "notes": ["A learned potential took the relaxation's first steps, and DFT finished it. No distortion of lower symmetry was looked for, except any that an order of spins or orbitals brings, so the crystal may be unstable against one.", "The values with spin–orbit coupling rest on a further run, with no atom moved. All the others leave it out. In our tests on ThN and ThTe, the coupling raised the formation energy by 0.01 eV per atom in our DFT code, but by 0.06 and 0.03 in VASP.", "The hull is built from a list of measured and predicted phases of these elements, in the same method. Most of those were relaxed by a learned potential and then loosely by DFT, which in a few left the potential's cell as it was.", "In our tests the cohesive energies of 22 transition metals missed by 0.4 eV per atom on average, and a compound carries its elements' errors in proportion.", "In our tests the cohesive energies of Th to Cm missed by up to 1 eV per atom.", "The states at the Fermi level are averaged over about 0.1 eV.", "A label such as Si1 counts that element's sites, in the structure's order.", "The formation energy is relative to hcp Y (ferromagnetic in r²SCAN, unlike the real metal; the moments lower that metal by about 40 meV per Y atom), fcc Th and diamond Si.", "Our list of phases has no other structure of this formula, so none was compared.", "Thorium has no stable isotope, so this crystal is radioactive."], "values": {"formation_energy_eV_per_atom": -0.801, "energy_above_hull_meV_per_atom": 0, "cohesive_energy_eV_per_atom": 5.49, "band_gap_eV": 0.0, "states_at_fermi_level_per_eV_per_atom": 0.36, "unenhanced_sommerfeld_coefficient_mJ_per_K2_per_mol_of_atoms": 0.86, "density_g_per_cm3": 5.86, "volume_Å3_per_atom": 21.14, "magnetic_order": "none", "formation_energy_with_spin_orbit_eV_per_atom": -0.8, "band_gap_with_spin_orbit_eV": 0.0, "states_at_fermi_level_with_spin_orbit_per_eV_per_atom": 0.36, "dimensions_of_bonding": 3, "is_polar": false, "nearest_neighbours_Å": {"Si–Si": 2.33, "Y–Si": 2.95, "Th–Si": 3.14}, "neighbours": {"Y": "7 Si (3 at 2.95 and 4 at 2.97 Å), 2 Th at 3.75 Å and 4 Y at 3.75 Å", "Th": "12 Si (8 at 3.14 and 4 at 3.38 Å), 4 Y at 3.75 Å and 2 Th at 3.94 Å", "Si1": "2 Si at 2.44 Å (107° apart), 5 Y (1 at 2.95 and 4 at 2.97 Å) and 2 Th at 3.38 Å", "Si2": "3 Si (1 at 2.33 and 2 at 2.44 Å), 2 Y at 2.95 Å and 4 Th at 3.14 Å"}, "lowest_mixture_of_other_formulas": [{"formula": "YSi", "space_group": "Cmcm", "share_of_atoms": 0.571, "formation_energy_eV_per_atom": -0.9, "structure_is_from": "the Materials Project"}, {"formula": "ThSi2", "space_group": "P6/mmm", "share_of_atoms": 0.429, "formation_energy_eV_per_atom": -0.628, "structure_is_from": "the Materials Project"}], "energy_above_that_mixture_meV_per_atom": -17}, "structure": {"cell": {"a": 3.939, "b": 4.294, "c": 17.499}, "sites": [["Y", "4i", 0, 0, 0.1824], ["Th", "2b", 0, 0.5, 0.5], ["Si", "4i", 0, 0, 0.3509], ["Si", "4j", 0.5, 0, 0.4335]], "relaxed_in": "r²SCAN", "before_relaxation": {"source": "a calculated one from the Alexandria database", "space_group": "Immm", "cell": {"a": 3.941, "b": 4.277, "c": 17.552}, "sites": [["Y", "4i", 0, 0, 0.1827], ["Th", "2b", 0, 0.5, 0.5], ["Si", "4i", 0, 0, 0.3505], ["Si", "4j", 0.5, 0, 0.4332]]}}, "notes_on_the_results": {"notes": ["The relaxed crystal is itself among the listed phases, one from Alexandria.", "No lower state came from starting with parallel spins."]}, "run_times": {"relaxation_and_ground_state": ["The learned potential PET-MAD, first guess at the structure, which DFT may not use (7 atoms): 19 s on 4 vCPUs (AMD EPYC).", "Our DFT code, r²SCAN single point, 5 runs (7 atoms): from 10 s (243 k-points, light settings) to 22 s (640 k-points) on 4 vCPUs (Intel Xeon), summing to 83 s.", "Our DFT code, r²SCAN relaxation, 2 runs (7 atoms): 5 s (320 k-points, 5 steps) and 11 s (640 k-points, 4 steps) on 16 vCPUs.", "Our DFT code, r²SCAN single point with band energies (7 atoms, 320 k-points, bands at 282 k-points): 10 s on 16 vCPUs (Intel Xeon).", "Our DFT code, r²SCAN single point with density of states (7 atoms, 144 k-points, 1,152-point k-mesh for the density of states): 19 s on 4 vCPUs (Intel Xeon).", "Our DFT code, r²SCAN+SOC single point with density of states (7 atoms, 144 k-points, 1,152-point k-mesh for the density of states): 34 s on 16 vCPUs (Intel Xeon).", "Together these used 24 vCPU-minutes."]}}